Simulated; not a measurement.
{"formula": "Li3PaO4", "space_group": "I4/mmm", "property": "electric field gradients and quadrupole couplings", "method": {"name": "r²SCAN", "program": "dft", "known_error": "In our tests on 74 crystals, 83 quadrupole couplings of various elements lay typically 10% from the measured ones, and within 25% four times in five, though small ones can be far off."}, "notes": ["The gradients are for atoms at rest. Vzz is the tensor's principal value of largest size. A coupling is the size of eQVzz/h, for the isotope's tabulated quadrupole moment Q (Stone, IAEA, INDC(NDS)-0833, 2021). A site's number counts its element's sites in the structure's order. The gradients are calculated with harder PAW data than usual, which can change the gradients at elements other than Pa by about a tenth.", "Spin–orbit coupling is left out, which can move the gradients at and beside Pa. In our tests it moved some heavy elements' by next to nothing, and Bi's in Bi₂Se₃ by over half.", "The remaining notes are on the crystal's structure and ground state.", "Few compounds of Pa have been made, so a missing competing phase is likelier than usual.", "Where empty 5f levels set the gap, that in r²SCAN can be far narrower than a hybrid functional's, and we haven't tested it against measurement.", "With spin–orbit coupling a gap in r²SCAN is usually too narrow, so it needn't be nearer the real one than the gap without."], "structure": {"cell": {"a": 4.51, "c": 8.389}, "sites": [["Li", "2a", 0, 0, 0], ["Li", "4d", 0, 0.5, 0.25], ["Pa", "2b", 0, 0, 0.5], ["O", "4c", 0, 0.5, 0], ["O", "4e", 0, 0, 0.2564]], "relaxed_in": "r²SCAN", "starting_structure": "a calculated one, made by putting other elements into a structure from the Materials Project or the Crystallography Open Database and relaxing it with the learned potential PET-OMat"}, "values": {"sites": {"Li1": {"Vzz_1e21_V_per_m2": -0.132, "asymmetry": 0.0, "isotope": "7Li", "quadrupole_coupling_size_MHz": 0.128, "highest_NQR_line_MHz": 0.064}, "Li2": {"Vzz_1e21_V_per_m2": -0.051, "asymmetry": 0.0, "isotope": "7Li", "quadrupole_coupling_size_MHz": 0.05, "highest_NQR_line_MHz": 0.025}, "Pa": {"Vzz_1e21_V_per_m2": -4.66, "asymmetry": 0.0, "Vzz_axis": "along c (towards a neighbouring O)"}, "O1": {"Vzz_1e21_V_per_m2": 1.6, "asymmetry": 0.39, "isotope": "17O", "quadrupole_coupling_size_MHz": 0.993, "highest_NQR_line_MHz": 0.29}, "O2": {"Vzz_1e21_V_per_m2": -1.66, "asymmetry": 0.0, "isotope": "17O", "quadrupole_coupling_size_MHz": 1.03, "highest_NQR_line_MHz": 0.309}}}, "ground_state": {"method": "r²SCAN", "program": "dft", "energy_above_hull_meV_per_atom": 0, "magnetic_order": "none"}, "run_times": {"this_property": ["r²SCAN single point with electric field gradients (8 atoms, 432 k-points, 800 eV cutoff): 37 s on 4 vCPUs (Intel Xeon)."]}}